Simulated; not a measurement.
{"formula": "Pd2P2O7", "space_group": "C2/m", "property": "Bader charges", "method": {"name": "r²SCAN, with Bader's analysis of the density", "program": "our DFT code", "known_error": "In our tests on over 100 crystals, our DFT code's and VASP's mean charges of an element differed by 0.01 e in the median, and by about 0.3 e at most, in perchlorates, where our DFT code's match a calculation with all the electrons."}, "notes": ["Sites are numbered by element in the order of the structure's list, and are given only where an element's atoms differ by 0.05 e or more.", "A Bader charge is not an oxidation state: in a salt it's usually smaller, and in an alloy it also counts how the atoms share the space.", "Our own script averages the atoms' charges, and gives any maximum of the density on a bond between two like atoms of a non-metal or metalloid to those atoms."], "caution": "The crystal's structure or ground state is in some doubt; see the notes after the results.", "structure": {"cell": {"a": 7.978, "b": 8.468, "c": 4.498, "beta": 113.31}, "sites": [["Pd", "4g", 0, 0.3137, 0], ["P", "4i", 0.1746, 0, 0.4175], ["O", "2c", 0, 0, 0.5], ["O", "4i", 0.342, 0, 0.7476], ["O", "8j", 0.1802, 0.1491, 0.2387]], "relaxed_in": "r²SCAN", "starting_structure": "a calculated one from the Open Quantum Materials Database"}, "values": {"mean_charges_e": {"Pd": 1.08, "P": 3.89, "O": -1.42}, "charges_of_unlike_sites_e": {"O1": -1.64, "O2": -1.34, "O3": -1.41}, "mean_basin_volumes_Å3": {"Pd": 18.2, "P": 2.8, "O": 13.9}}, "ground_state": {"method": "r²SCAN", "program": "our DFT code", "energy_above_hull_meV_per_atom": 46, "magnetic_order": "none"}, "notes_on_the_results": {"notes": ["The remaining notes are on the crystal's structure and ground state.", "The crystal's relaxation began in space group C2 with 11 atoms in the primitive cell, and ended within 0.03 Å of the higher symmetry of space group C2/m.", "The crystal lies 46 meV per atom above another structure of this formula, one from the Materials Project in space group C2/c.", "In our tests on compounds of Rh, Ir, Pd, Pt or Au with oxygen or a halogen, so narrow a gap in r²SCAN was typically 45 to 65% narrower than HSE06's, which may itself be too wide."]}, "run_times": {"this_property": ["Our DFT code, r²SCAN single point with Bader charges (11 atoms, 288 k-points): 51 s on 4 vCPUs (Intel Xeon)."]}}